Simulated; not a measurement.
{"formula": "SrGeOSe2", "space_group": "P2_12_12_1", "property": "barrier to an ion's migration", "of": {"ion": "Sr", "charge": 2, "mechanism": "vacancy", "path": "the easiest"}, "method": {"name": "r²SCAN in a supercell, on paths from nudged elastic bands in the learned potential PET-MAD", "program": "The DFT code, with UPET 0.3.1 and ASE 3.30 for the paths", "known_error": "For doubly charged ions in crystals without moments we have compared only four barriers with measurements, which plain r²SCAN missed by 0.1 to 0.3 eV, three of them too low."}, "notes": ["The barrier is the least energy, above the lowest form of one isolated vacancy, at which the hops that were found join into an endless path. The energy to make the vacancy, its binding to other defects, and zero-point motion are left out.", "The supercell has 80 atoms and repeats every 12.6 Å, with the crystal's lattice held. The vacancy is made by removing Sr²⁺, against a uniform background charge, so no polaron goes with it.", "The potential's own figures and the size corrections come from structures that the learned potential PET-MAD relaxed and DFT didn't. The potential was trained on r²SCAN, and has no notion of charge.", "Each energy has its own size correction, for the strain between the defect and its periodic copies, which the potential finds in a cell of 320 atoms. By a sum over point charges, the charge's interaction with its copies makes the barrier too high by about 0.6 eV divided by the static permittivity, which wasn't calculated.", "The search follows a limited number of forms and hops, and can miss a lower path.", "Fixed settings of the search for hops, unless a run says otherwise: BFGS relaxes the defect's forms to 0.015 eV/Å or for 150 steps, whichever comes first. Each hop is first relaxed halfway along, in up to 5 of the roomiest ways past the atoms in between. Only hops that may bear on a barrier, and a few more, get a band, by one of those ways. Another way gets one only if its middle lies below that band's top, so a lower way can be missed. A band starts with 5 to 9 images between its ends, and has springs of 1 eV/Å² and the improved tangent. FIRE moves it to 0.3 eV/Å or for 25 steps, and then, with its top image climbing and looser limits for the others, to 0.04 eV/Å or for 80 steps. A band that passes a resting place is split there. A top image that hasn't settled is then moved on its own, by BFGS. A hop is given up if its ends relax to other places, if over 0.12 eV/Å is left on its top image, or if an atom jumps over 2.2 Å between images. In a larger cell BFGS relaxes each form and saddle to 0.01 eV/Å or for 110 steps, with a saddle kept from moving along its unstable mode, or along its band if none is found. It counts as lost there if its fastest atom's distance to one of its 4 nearest neighbours changes by over 0.3 Å. Any band still running 120 minutes into the search is stopped, and so is any relaxation at 180 minutes.", "Fixed settings of the denser bands in PET-MAD: up to 12 hops that still have no saddle, and may decide the easiest path or the barrier that was asked for, get such bands from two starts, and keep the lower. Those have 7 to 35 images between their ends, whatever number the run has set, and springs of 5 eV/Å². FIRE moves them whole for up to 250 steps, and only then do their top images climb, by BFGS. They are given up 220 minutes into the search, and in this potential the search's other two limits on time are 180 minutes longer than usual.", "Fixed settings of DFT's correction of a hop: it takes up to 10 quasi-Newton steps, which start from the potential's force constants and move no atom over 0.2 Å. They end once the next is predicted to change the energy by under 0.02 eV, or 0.06 after the last that is allowed, and that change is added. A saddle whose first forces reach 0.15 eV/Å (rms) is also tested by a step off it, if any step is left.", "The remaining notes are on the crystal's structure and ground state.", "The gap in r²SCAN is typically 20 to 30% too narrow, by our tests."], "structure": {"cell": {"a": 4.695, "b": 8.38, "c": 12.666}, "sites": [["Sr", "4a", 0.0816, 0.0668, 0.146], ["Ge", "4a", 0.2325, 0.3393, 0.5671], ["O", "4a", 0.0209, 0.82, 0.0384], ["Se", "4a", 0.0777, 0.2502, 0.7297], ["Se", "4a", 0.079, 0.4132, 0.0324]], "relaxed_in": "r²SCAN", "starting_structure": "a calculated one from the Open Quantum Materials Database"}, "values": {"barrier_eV": 0.86, "path_crosses_the_crystal": "along a", "hops_calculated_in_DFT": [{"between": "two Sr sites", "length_Å": 4.7, "direction": "along a", "saddle_above_the_lowest_form_eV": 0.86}], "neighbours_of_the_moving_ion": {"at_the_limiting_saddle": "2 O at 2.86 to 3.02 Å and 3 Se at 2.96 to 3.04 Å", "nearest_other_atom_there": "Ge at 3.37 Å", "nearest_O_there_had_they_not_moved": "3.09 to 3.21 Å", "nearest_O_when_it_is_on_its_lattice_site": "1 at 2.49 Å"}, "size_correction_in_the_barrier_eV": -0.1, "by_the_learned_potential_alone": {"barrier_eV": 0.94, "energies_along_the_limiting_hop_without_size_correction_eV": [0.01, 0.16, 0.49, 0.83, 1.04, 0.95, 0.78, 0.55, 0.27, 0.1, 0.01], "limiting_hop_bows_by_Å": 0.4}}, "ground_state": {"method": "r²SCAN", "program": "dft", "energy_above_hull_meV_per_atom": 0, "magnetic_order": "none"}, "notes_on_the_results": {"notes": ["For the vacancy, DFT's energy is that of a structure which the potential relaxed and DFT didn't, since DFT's forces on it were already small.", "On the potential's vacancy and saddle, r²SCAN found forces of 0.06 eV/Å (rms). Relaxing the saddle in r²SCAN moved atoms by up to 0.05 Å. That took 1 step for the saddle.", "Of 8 candidate hops, the potential has a finished band for 5. With no correction for the cell's size, it has the limiting hop's top at 1.04 eV. The lowest hops that this calculation left to the potential are one of 5.01 Å, with its top at 1.28 eV; one of 5.35 Å, at 1.84 eV; one of 6.62 Å, at 1.93 eV. Those with no finished band include one of 7.15 Å, whose roughly relaxed middle lies at 3.37 eV.", "By the potential alone, on structures that it relaxed and with its size corrections, joining hops into one network in the ab plane takes 0.35 eV more than its own easiest path.", "Joining hops into one network in all three directions takes 1.69 eV, by a calculation that rests partly on structures which only the potential relaxed.", "In the supercell the potential has 1.04 eV for the saddle that limits its own easiest path, and on the same structures, with no atom moved, a second potential, PET-OMat, has 0.78 eV."]}, "run_times": {"this_property": ["The learned potential PET-MAD, relaxations and nudged elastic bands for a vacancy's hops, then single points of the smaller cell in PET-OMat (79 atoms, at least 5 paths, minima and saddles relaxed again with 319 atoms): 5.2 min on 16 vCPUs (AMD EPYC).", "The learned potential PET-MAD, finite-difference Hessian to precondition DFT's steps, 2 runs (79 atoms): 48 to 50 s each on 4 vCPUs (AMD EPYC).", "r²SCAN single point, 3 runs (79 atoms, 1 k-point, charged cell): 41 to 45 s each on 4 vCPUs (AMD EPYC), summing to 2.2 min.", "Together these used 99 vCPU-minutes."]}}